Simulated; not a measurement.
{"formula": "Ba2Zr7O16", "space_group": "R-3", "property": "point defect", "of": {"defect": "interstitial Zr"}, "method": {"name": "r²SCAN supercell at one k-point, searched from several starting structures in PBEsol, relaxed in VASP, given its energies by single points in our DFT code, corrected for its size, and set against HSE06's band edges", "program": "VASP 6.6.1 for the supercells' structures, with our DFT code for their energies, our DFT code for the band edges and the permittivity, and pydefect 0.10.1 for the correction", "known_error": "This sort of defect wasn't checked systematically, but donors' levels deeper than 0.1 eV were 0.4 eV from measured ones on average, and anion vacancies' 0.6 eV; formation energies were 0.5 eV off for Schottky and Frenkel pairs, nearly all in halides, and a like calculation of neutral oxygen vacancies was 0.8 eV off. All those tests but the oxygen vacancies' had VASP's energies for the supercells, and not our DFT code's. The cells weren't relaxed again in our DFT code, which would usually change the energies only slightly. A capture's relaxation and emission peak are more sensitive to that."}, "notes": ["Charges from +4 to 0 were calculated, in a supercell of 75 atoms whose images lie 9.8 Å apart. There, at one mean-value k-point, away from Γ, VASP relaxed 15 defect structures with PBEsol, and then, with r²SCAN, the best at each charge that the defect held. A relaxation stops, often at its first step in the second functional, once it is predicted to gain under 4 meV more in the first or 8 meV in the second, and that gain is counted. One that runs out of steps may have up to 50 meV left. The size correction (after Kumagai and Oba) uses a static permittivity of 21 to 24 by axis.", "The remaining notes are on the crystal's structure and ground state.", "The gap in r²SCAN is typically 20 to 30% too narrow, by our tests."], "caution": "Some of these results are doubtful; see the notes after them.", "structure": {"cell": {"a": 6.479, "c": 27.197}, "sites": [["Ba", "6c", 0, 0, 0.3337], ["Zr", "3a", 0, 0, 0], ["Zr", "18f", 0.0021, 0.3689, 0.8837], ["O", "6c", 0, 0, 0.2342], ["O", "6c", 0, 0, 0.4315], ["O", "18f", 0.0054, 0.2693, 0.9551], ["O", "18f", 0.0132, 0.2889, 0.1374]], "relaxed_in": "r²SCAN", "starting_structure": "a calculated one from the Materials Project"}, "values": {"host_band_gap_eV": 5.42, "stable_charges": [4, 3, 2, 1, 0], "further_charges_may_be_stable": true, "transition_levels": [{"charges": "+4/+3", "above_valence_band_eV": 3.75, "below_conduction_band_eV": 1.67}, {"charges": "+3/+2", "above_valence_band_eV": 4.34, "below_conduction_band_eV": 1.08}, {"charges": "+2/+1", "above_valence_band_eV": 4.52, "below_conduction_band_eV": 0.91}, {"charges": "+1/0", "above_valence_band_eV": 4.56, "below_conduction_band_eV": 0.87}], "formation_energy_with_fermi_level_at_valence_band_top_eV": {"+4": -12.41, "+3": -8.66, "+2": -4.32, "+1": 0.2, "0": 4.75}, "formation_energy_with_fermi_level_in_mid_gap_eV": -1.56, "growth_for_these_energies": {"favours_the_defect": "most", "chemical_potentials_from_elements_at_0_K_eV": {"Zr": -0.4}, "in_equilibrium_with": ["the phases into which the crystal would decompose, in its place", "solid ZrO₂ from the Materials Project", "solid ZrO (structure by analogy)"]}, "opposite_growth": {"chemical_potentials_from_elements_at_0_K_eV": {"Zr": -9.03}, "in_equilibrium_with": ["the phases into which the crystal would decompose, in its place", "O₂ gas at 1000 K and 1 bar", "solid ZrO₂ from the Materials Project"], "adds_to_formation_energy_eV": 8.63}, "unpaired_electrons": {"+4": 0, "+3": 1, "+2": null, "+1": null, "0": null}, "capture_of_a_carrier": {"charge_before": 3, "captures": "hole", "zero_phonon_line_eV": 3.75, "relaxation_energy_eV": 0.93, "mean_phonon_energy_meV": 72, "huang_rhys_factor": 12.9, "classical_barrier_to_nonradiative_capture_eV": 2.14, "emission_peak_if_radiative_eV": 2.82, "emission_width_at_300_K_eV": 0.65}}, "ground_state": {"method": "r²SCAN", "program": "our DFT code", "energy_above_hull_meV_per_atom": 34, "magnetic_order": "none"}, "notes_on_the_results": {"notes": ["Aligned by the mean electrostatic potential, HSE06's valence-band top lies 0.71 eV below r²SCAN's, and its conduction-band bottom 0.41 eV above r²SCAN's, whose gap is 4.30 eV with the supercell's settings. Unless it is said below, a deep level stays put while those edges move, so its depth changes by that edge's shift.", "The formation energies and levels are from single points in our DFT code with r²SCAN, at the same k-point, on the structures that VASP relaxed: the perfect cell's and the defect's at charges of +4, +3, +2, +1 and 0. The elements' energies are our DFT code's too, as the chemical potentials are. The structures, the spins, the orbitals that decide which states count and the relaxation that follows a capture are VASP's. So are r²SCAN's own gap and band edges above, and the energy by which the perfect crystal traps a carrier, which therefore compares only roughly with the energies here.", "At a charge of +4, it has 6 O at 2.01 to 2.13 Å. At a charge of +3, with one unpaired electron and 83% of the atoms' spin on two Zr, it has 6 O at 2.05 to 2.18 Å. At a charge of +2, it has 6 O at 2.09 to 2.19 Å. At a charge of +1, with three unpaired electrons and 50% of the atoms' spin on one Zr, it has 6 O at 2.19 to 2.29 Å. At a charge of 0, with two unpaired electrons and 82% of the atoms' spin on three Zr, it has 6 O at 2.06 to 2.24 Å.", "These energies put the crystal 34 meV per atom above its competing phases of other formulas, so it is taken as level with them, which narrows the chemical potentials' range or fixes them. From its element at 0 K, whatever else that would form, it costs 0.39 eV less.", "At a charge of +3 the defect can capture a hole from the valence-band top, which frees 3.75 eV. The atoms then move, by 1.6 amu^½ Å in mass-weighted distance, and give 0.93 eV to phonons, so the emission peaks at 2.82 eV. Of that relaxation, 0.32 eV is the correction for the cell's size, mostly for the ions' polarisation beyond it. The motion and its forces are only those within the cell. By the forces that set off that motion, the phonons' mean energy is 72 meV, and so the Huang–Rhys factor is 13. That makes the band 0.61 eV wide at half its height in the cold, and 0.65 eV at 300 K. The two states' parabolas cross 2.1 eV up, which is the classical barrier to capture without light. Any error in HSE06's gap passes into these energies. Stiff modes rule the phonons' mean energy, so the Huang–Rhys factor is a lower bound. This isn't the light of a transition within Zr's own d or f shells, which wasn't calculated. The hole is taken from its band's edge, though by this method it first traps itself in this crystal, by 0.58 eV, which would lower the zero-phonon line by as much. In our tests in GaN, this method's emission peaks were 0.15 to 0.9 eV too low.", "Where Zr has a partly filled d or f shell, its levels are less sure, since r²SCAN misplaces such a shell. The spin isn't settled, since with two unpaired electrons the charge of +2 lies only about 0.09 eV higher than with none; and with one unpaired electron the charge of +1 lies only about 0.10 eV higher than with three; and with no unpaired electrons the charge of 0 lies only about 0.07 eV higher than with two. No run was made at a negative charge, since the search stops where PBEsol shows no level of the defect's own for more electrons, so such a state isn't ruled out.", "O₂ is taken as no richer than at 1000 K and 1 bar, and all else is at 0 K. With the Fermi level less than 3.10 eV above the valence-band top its energy is below zero, so it would form until it had pushed the Fermi level back.", "The size correction reaches 2.3 eV, so the energy at a charge of +4 is less sure. The charges +2 and +1 are stable by 0.09 eV at most, which is within this method's error, so they may not all be stable. Each charge's spin was chosen at a k-point that splits degenerate levels, and in PBEsol unless another came close there, so a higher one may be the true one. Only its likeliest places were calculated, so a lower one may have been missed. Only the nearest neighbours are listed, so longer bonds may be left out. HSE06 often makes so wide a gap too narrow, by a few tenths of an eV or, in the widest, by over 2 eV, so levels may lie further from one edge or both than is given, and one just inside the true gap may be missed. The edges' error also passes into the formation energies of charged states, and of those with a shallow or localised carrier."]}, "run_times": {"this_property": ["Our DFT code, r²SCAN single point (25 atoms, 32 k-points): 13 s on 4 vCPUs (Intel Xeon Platinum 8259CL).", "Our DFT code, HSE06 single point with band energies (25 atoms, 25 k-points, bands at 4 k-points): 82 s on 16 vCPUs (AMD EPYC).", "Our DFT code, r²SCAN single point with band energies (25 atoms, 81 k-points, bands at 4 k-points): 16 s on 4 vCPUs (AMD EPYC).", "Our DFT code, r²SCAN DFPT Γ-point phonons, permittivity and Born charges with their ground state (25 atoms, 32 k-points, further k-points of its own for the field's response): 55 s on 16 vCPUs (Intel Xeon).", "pydefect, finite-size charge corrections, 20 runs: 2 to 3 s each on 4 vCPUs (AMD EPYC), summing to 46 s.", "Our DFT code, r²SCAN single point, 6 runs (1 k-point): from 20 s (76 atoms, charged cell) to 49 s (76 atoms, spin-polarised) on 4 vCPUs (Intel Xeon), summing to 3.2 min.", "Its runs, timed or not, include those on the perfect crystal, and any on an element, but not those behind its hull of competing phases."]}}